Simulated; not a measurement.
{"formula": "Ti3Nb2Rh", "space_group": "Cmmm", "property": "electric field gradients and quadrupole couplings", "method": {"name": "r²SCAN", "program": "dft", "known_error": "In our tests on 74 crystals, 83 quadrupole couplings of various elements lay typically 10% from the measured ones, and within 25% four times in five, though small ones can be far off."}, "notes": ["The gradients are for atoms at rest. Vzz is the tensor's principal value of largest size. A coupling is the size of eQVzz/h, for the isotope's tabulated quadrupole moment Q (Stone, IAEA, INDC(NDS)-0833, 2021). A site's number counts its element's sites in the structure's order."], "caution": "Some of these results are doubtful; see the notes after them.", "structure": {"cell": {"a": 4.422, "b": 13.387, "c": 6.625}, "sites": [["Ti", "4k", 0, 0, 0.268], ["Ti", "8n", 0, 0.33, 0.2663], ["Nb", "2b", 0.5, 0, 0], ["Nb", "2c", 0.5, 0, 0.5], ["Nb", "4i", 0, 0.1663, 0], ["Rh", "4j", 0, 0.1688, 0.5]], "relaxed_in": "r²SCAN", "starting_structure": "a calculated one from the Alexandria database"}, "values": {"sites": {"Ti1": {"Vzz_1e21_V_per_m2": -0.86, "asymmetry": 0.01, "isotope": "49Ti", "quadrupole_coupling_size_MHz": 5.15, "highest_NQR_line_MHz": 1.1}, "Ti2": {"Vzz_1e21_V_per_m2": 0.93, "asymmetry": 0.11, "isotope": "49Ti", "quadrupole_coupling_size_MHz": 5.57, "highest_NQR_line_MHz": 1.19}, "Nb1": {"Vzz_1e21_V_per_m2": -3.47, "asymmetry": 0.96, "Vzz_axis": "along c", "isotope": "93Nb", "quadrupole_coupling_size_MHz": 26.8, "highest_NQR_line_MHz": 4.12}, "Nb2": {"Vzz_1e21_V_per_m2": 2.11, "asymmetry": 0.74, "Vzz_axis": "along a", "isotope": "93Nb", "quadrupole_coupling_size_MHz": 16.3, "highest_NQR_line_MHz": 2.59}, "Nb3": {"Vzz_1e21_V_per_m2": 1.88, "asymmetry": 0.42, "Vzz_axis": "along c", "isotope": "93Nb", "quadrupole_coupling_size_MHz": 14.5, "highest_NQR_line_MHz": 2.39}, "Rh": {"Vzz_1e21_V_per_m2": -0.92, "asymmetry": 0.41}}}, "ground_state": {"method": "r²SCAN", "program": "dft", "energy_above_hull_meV_per_atom": 57, "magnetic_order": "none"}, "notes_on_the_results": {"notes": ["By Löwdin's projections, Nb1's d orbitals hold 4.51 electrons, and dxy + dx²−y² − (dxz + dyz)/2 − dz² is −0.04, with z along the axis of Vzz; Nb2's d orbitals hold 4.73 electrons, and dxy + dx²−y² − (dxz + dyz)/2 − dz² is −0.06, with z along the axis of Vzz; Nb3's d orbitals hold 4.59 electrons, and dxy + dx²−y² − (dxz + dyz)/2 − dz² is −0.09, with z along the axis of Vzz. These counts move charge from anions to cations, so they compare only between sites with like neighbours, and to about 0.03 electron. A positive imbalance makes Vzz more positive, but uneven p orbitals, which aren't counted, often outweigh it.", "At Ti1, Ti2 and Rh, a coarser mesh of k-points may change the gradient by up to a quarter, or by 0.04 × 10²¹ V/m² where it is small.", "Where the asymmetry is near 1, Vzz's sign and axis say little."]}, "run_times": {"this_property": ["r²SCAN single point with electric field gradients, 2 runs (12 atoms): 13 s (480 k-points) and 19 s (960 k-points) on 16 vCPUs (AMD EPYC).", "r²SCAN single point (12 atoms, 480 k-points): 10 s on 16 vCPUs (AMD EPYC).", "Together these used 11 vCPU-minutes."]}}